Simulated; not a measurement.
{"formula": "Sc4GeN2S", "space_group": "P-6m2", "property": "optical response and colour of a metal", "method": {"name": "r²SCAN", "program": "dft", "known_error": "In our tests on 21 metals, its reflectance near 633 nm missed the measured one by 4 percentage points in the median, but by 19 to 28 in copper, TiN and AuAl₂, and in an earlier test by 38 in VN."}, "notes": ["The spectrum is that of independent particles, without local fields or spin–orbit coupling. The free electrons' damping isn't calculated, but taken as 0.1 eV. The transitions between bands are smeared by 0.1 eV, and their lifetimes, which would smooth peaks and dips, are left out.", "The lowest plasmon is taken as the first energy at which ε₁ rises through zero with an ε₂ under 2, or under 5 if that zero is sharp. The strongest peak of energy loss can lie far higher. Over 8 eV ε₁ often grazes zero, so the plasmon can be many eV wide, and another zero could have counted. Its energy hasn't been tested against measurement."], "values": {"unscreened_plasma_energy_of_free_electrons_eV": 3.51, "least_unscreened_plasma_energy_over_polarisations_eV": 0.75, "polarisation_of_plasmon_and_onset": "across c", "lowest_plasmon_eV": 14.67, "interband_onset_eV": null, "reflectance_percent": {"450 nm": 40, "550 nm": 44, "633 nm": 48, "650 nm": 49}, "permittivity_at_633_nm": {"ε1": 1.3, "ε2": 9.2}, "interband_ε2": {"0.5 eV": 15, "0.75 eV": 19, "1 eV": 21, "1.25 eV": 33, "1.5 eV": 15, "2 eV": 8.9, "3 eV": 8.6, "5 eV": 6.6}, "colour_CIELAB": {"L*": 73, "a*": -1, "b*": 5, "C*": 5}, "sunlight_absorbed_by_an_opaque_piece_percent": 50, "daylight_through_a_10_nm_film_percent": 37, "width_of_hyperbolic_range_eV": 0.15, "absorption_of_a_small_sphere_in_water_um2_per_um3": {"400 to 700 nm": 23, "700 to 1350 nm": 5.5}, "mean_interband_ε2_from_800_to_2500_nm": 22}, "structure": {"cell": {"a": 3.304, "c": 12.598}, "sites": [["Sc", "2g", 0, 0, 0.3599], ["Sc", "2h", "1/3", "2/3", 0.1693], ["Ge", "1a", 0, 0, 0], ["N", "2i", "2/3", "1/3", 0.2658], ["S", "1d", "1/3", "2/3", 0.5]], "relaxed_in": "r²SCAN", "starting_structure": "a calculated one from the Open Quantum Materials Database"}, "ground_state": {"method": "r²SCAN", "program": "dft", "energy_above_hull_meV_per_atom": 91, "magnetic_order": "none"}, "notes_on_the_results": {"notes": ["A reflectance is a flat surface's at normal incidence, and the colour is that of its mirror reflection in daylight. They and ε are means over polarisations. The film is free-standing, and the sunlight is AM1.5G. The sphere is far smaller than the wavelength, and a value for a range is a mean over photon energy.", "The crystal is so anisotropic that the film is calculated from the whole tensor of ε, and not from its mean. The film's value is the daylight that passes through flat grains which are much wider than the wavelength, averaged over all their orientations, for unpolarised light that falls face on. A single crystal 10 nm thick would pass 35 to 43%, depending on its orientation. A film whose grains are far smaller than its thickness would pass 37%, by Bruggeman's effective medium. We haven't tested either model of the grains against a measured film, and grains of a size between them can give a value outside both.", "The free electrons' plasma energy is 3.51 eV (4.3 across c and 0.7 along c). The plasmon is given for light polarised across c, where the crystal conducts best. That polarisation's ε₁ first rises through zero at 0.76 eV, but with an ε₂ of 23 that is too damped to count as a plasmon. The lowest zero that is sharp, or has little loss, is the plasmon at 14.67 eV.", "Up to 8 eV, the mean ε₂ of the transitions between bands has local peaks of 34 at 1.2 eV, 12 at 2.6 eV and 8.2 at 5.7 eV. For light polarised across c, the ε₂ of the transitions between bands is already over 1 at 0.3 eV, the lowest energy that is looked at, so no onset is given. A clear window, in which it stays under 1 just above the plasmon, is looked for only where the plasmon lies under 5 eV.", "At 633 nm, by axis, ε is −4.5 + 10i across c and 13 + 7.1i along c. Depending on the polarisation, it reflects 54% across c and 36% along c, a contrast of 18 points.", "Between 0.5 and 5 eV, a small sphere of it in water absorbs with its most prominent peak at 3.16 eV, where its cross-section for each volume is 40 μm² per μm³ and ε is −0.59 + 6.0i for the polarisation that absorbs most. The sphere's plasmon needs ε₁ near −3.5 and a small ε₂.", "From 0.3 eV, the lowest energy that is looked at, to 0.45 eV the crystal is hyperbolic: ε₁ is negative for one polarisation and positive for another, and in both larger in size than ε₂. The loss matters least at 0.36 eV, where ε is −101 + 42i across c and 28 + 18i along c. Its upper end is set by the positive ε₁, and just beyond it ε is 26 + 26i along c."]}, "run_times": {"this_property": ["r²SCAN single point with independent-particle optics (8 atoms, 676 k-points, 95 bands, k·p interpolation between the k-points): 47 s on 4 vCPUs (AMD EPYC)."]}}